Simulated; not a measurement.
{"formula": "Ba2Ir2Ge2B", "space_group": "C2/m", "property": "optical response and colour of a metal", "method": {"name": "r²SCAN", "program": "dft", "known_error": "In our tests on 21 metals, its reflectance near 633 nm missed the measured one by 4 percentage points in the median, but by 19 to 28 in copper, TiN and AuAl₂, and in an earlier test by 38 in VN."}, "notes": ["The spectrum is that of independent particles, without local fields or spin–orbit coupling. The free electrons' damping isn't calculated, but taken as 0.1 eV. The transitions between bands are smeared by 0.1 eV, and their lifetimes, which would smooth peaks and dips, are left out.", "A reflectance is a flat surface's at normal incidence, and the colour is that of its mirror reflection in daylight. They and ε are means over polarisations. The film is free-standing and has that mean ε, and the sunlight is AM1.5G. The sphere is far smaller than the wavelength, and a value for a range is a mean over photon energy. The dip is the lowest clear local minimum from 390 to 750 nm, and its place is only rough.", "The lowest plasmon is taken as the first energy at which ε₁ rises through zero with an ε₂ under 2, or under 5 if that zero is sharp. The strongest peak of energy loss can lie far higher. Over 8 eV ε₁ often grazes zero, so the plasmon can be many eV wide, and another zero could have counted. Its energy hasn't been tested against measurement."], "structure": {"cell": {"a": 11.874, "b": 4.328, "c": 7.862, "beta": 125.55}, "sites": [["Ba", "4i", 0.4404, 0, 0.6799], ["Ir", "4i", 0.1851, 0, 0.0661], ["Ge", "4i", 0.2037, 0, 0.77], ["B", "2a", 0, 0, 0]], "relaxed_in": "r²SCAN", "starting_structure": "a calculated one from the Alexandria database"}, "values": {"unscreened_plasma_energy_of_free_electrons_eV": 3.07, "least_unscreened_plasma_energy_over_polarisations_eV": 1.79, "polarisation_of_plasmon_and_onset": "in the direction in which the crystal conducts best", "lowest_plasmon_eV": 11.91, "interband_onset_eV": null, "reflectance_percent": {"450 nm": 39, "550 nm": 34, "633 nm": 38, "650 nm": 38}, "permittivity_at_633_nm": {"ε1": 4.3, "ε2": 10}, "dip_in_reflectance": {"wavelength_nm": 520, "reflectance_percent": 34}, "interband_ε2": {"0.5 eV": 6.8, "0.75 eV": 12, "1 eV": 17, "1.25 eV": 17, "1.5 eV": 13, "2 eV": 10, "3 eV": 9.8, "5 eV": 6.6}, "colour_CIELAB": {"L*": 66, "a*": 4, "b*": -4, "C*": 6}, "sunlight_absorbed_by_an_opaque_piece_percent": 58, "daylight_through_a_10_nm_film_percent": 41, "width_of_hyperbolic_range_eV": 0.2, "absorption_of_a_small_sphere_in_water_um2_per_um3": {"400 to 700 nm": 15, "700 to 1350 nm": 7.6}, "mean_interband_ε2_from_800_to_2500_nm": 14}, "ground_state": {"method": "r²SCAN", "program": "dft", "energy_above_hull_meV_per_atom": 0, "magnetic_order": "none"}, "notes_on_the_results": {"notes": ["The free electrons' plasma energy is 3.07 eV (4.2 along b, 2.7 perpendicular to the bc plane and 1.8 along c). The plasmon is given for light polarised in the direction in which the crystal conducts best. That polarisation's ε₁ first rises through zero at 0.92 eV, but with an ε₂ of 14 that is too damped to count as a plasmon. The lowest zero that is sharp, or has little loss, is the plasmon at 11.91 eV.", "Up to 8 eV, the mean ε₂ of the transitions between bands has local peaks of 17 at 1.2 eV and 12 at 2.8 eV. For light polarised in the direction in which the crystal conducts best, the ε₂ of the transitions between bands is already over 1 at 0.3 eV, the lowest energy that is looked at, so no onset is given. A clear window, in which it stays under 1 just above the plasmon, is looked for only where the plasmon lies under 5 eV.", "At 633 nm, by axis, ε is 1.5 + 11i along b, 2.3 + 7.0i at 57° from c and 9.2 + 13i at 21° from a. Depending on the polarisation, the reflectance runs from 31 to 42%, a contrast of 11 points.", "The absorption of a small sphere of it in water has no strong, clear peak between 0.5 and 5 eV, but rises to 57 μm² per μm³ by 5 eV. The sphere's plasmon needs ε₁ near −3.5 and a small ε₂.", "From 0.52 eV to 0.72 eV the crystal is hyperbolic: ε₁ is negative for one polarisation and positive for another, and in both larger in size than ε₂. The loss matters least at 0.64 eV, where ε is −22 + 15i along b and 13 + 8.6i along c. Its lower end is set by the positive ε₁, and just beyond it ε is 7.2 + 7.8i at 5° from c. Its upper end is set by the negative ε₁, and just beyond it ε is −13 + 13i along b."]}, "run_times": {"this_property": ["r²SCAN single point with independent-particle optics (7 atoms, 400 k-points, 200-point k-mesh for the optics, 111 bands, k·p interpolation between the k-points): 95 s on 4 vCPUs (AMD EPYC)."]}}